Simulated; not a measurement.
{"formula": "Rb3La3PuSe8", "space_group": "R-3m", "property": "magnetic ground state among collinear orders", "method": {"name": "r²SCAN+rVV10", "program": "dft", "known_error": "On compounds of Ce, Yb and the actinides in our tests, it told rightly whether a magnet has a net moment or is an antiferromagnet in 29 of 41, and gave moments to 30 of 43 that have no magnetic order."}, "notes": ["The moments are spins alone, and a site's is that within a sphere whose radius is about 0.4 of its atom's shortest bond.", "A label such as Se2 counts that element's sites, in the structure's order.", "The values with spin–orbit coupling rest on a further run, with no atom moved and the spins started along c. All the others leave it out. A small change in an actinide's spin doesn't show that the coupling matters little.", "A partly filled 5f shell has several states in r²SCAN, and a calculation can end in one that is up to 0.1 eV per atom above the lowest, with another gap and another ranking of the magnetic orders.", "The moments on plutonium are the spins alone, without the orbital moment, which opposes the spin and is usually as large or larger. The real moments on plutonium, and their order, may be quite different, or they may vanish. With five 5f electrons plutonium's real moment is about 1 μB at most, and with six it is zero, so a larger spin here doesn't mean a larger real moment.", "r²SCAN puts the filled 5f levels of plutonium too high and the empty ones too low, so the real gap may be much wider than r²SCAN's.", "With spin–orbit coupling a gap in r²SCAN+rVV10 is usually too narrow, so it needn't be nearer the real one than the gap without."], "caution": "Some of these results are doubtful; see the notes after them.", "values": {"magnetic_order": "antiferromagnetic", "kind_of_order_is_decided_in_this_method": false, "net_moment_μB_per_formula_unit": 0.0, "site_moments_μB": {"Pu": [4.19, -4.19], "Se2": [0.05, -0.05]}, "with_spin_orbit": {"sizes_of_spin_moments_μB": {"Pu": 3.96}}, "without_it_on_the_same_k_points": {"sizes_of_spin_moments_μB": {"Pu": 4.19}}, "list_of_orders_from_another_structure_or_filling": [{"order": "the ground state's order (spins opposed in 2/3 of the Pu–Pu pairs at 8.78 Å and 1/3 at 9.40 Å)", "energy_meV_per_magnetic_atom": -87}, {"order": "spins opposed in 2/3 of the Pu–Pu pairs at 8.78 Å and 2/3 at 9.40 Å", "energy_meV_per_magnetic_atom": -87}, {"order": "spins opposed in none of the Pu–Pu pairs at 8.78 Å and all at 9.40 Å", "energy_meV_per_magnetic_atom": -0.9}, {"order": "parallel spins", "energy_meV_per_magnetic_atom": 0}]}, "structure": {"cell": {"a": 8.748, "c": 23.889}, "sites": [["Rb", "9d", 0.5, 0, 0.5], ["La", "9e", 0.5, 0, 0], ["Pu", "3a", 0, 0, 0], ["Se", "6c", 0, 0, 0.265], ["Se", "18h", 0.158, 0.842, 0.0648]], "relaxed_in": "r²SCAN+rVV10", "starting_structure": "a calculated one from the Alexandria database"}, "ground_state": {"method": "r²SCAN+rVV10", "program": "dft", "energy_above_hull_meV_per_atom": 43}, "notes_on_the_results": {"notes": ["By their coarse meshes of k-points, the list's energies can be several meV off.", "The magnetic order is undecided, since the lowest states are too close to rank with confidence. One of them has a net moment of 4.0 μB per formula unit, and the values are for another. Spins are opposed in 2/3 of the Pu–Pu pairs at 8.75 Å and in 1/3 at 9.43 Å. The spins form alternating (101) layers, 7.2 Å apart. With its spins parallel, the net moment is 4.00 μB per formula unit, which counts the spin outside the spheres too.", "This is the lowest state found from four collinear starts. The list's distances and energies, per Pu, are from rougher runs with fewer k-points, on the structure to which parallel spins first relaxed. With the two compared states relaxed and with the full k-points, this state lies 0.7 meV per Pu below parallel spins. The gap depends on the order: in r²SCAN+rVV10 and on the same k-points, another state, with a net moment of 4.0 μB per formula unit, has a gap that is 0.11 eV narrower.", "Parallel spins gain 95 meV per Pu by a distortion that changes the crystal's symmetry, to which an opposed order led, and the comparison allows for that. Much of that gain may come from another filling of the f orbitals, and not from the atoms' moves.", "The list is from before parallel spins gained 95 meV per Pu, so its differences hold much of that gain, and aren't couplings of the spins.", "The ground state's band edges weren't searched for again with spin–orbit coupling, so its gap with that may be too wide.", "A run with spin–orbit coupling can settle in several states, so it was started both afresh and from the saved density of a run without the coupling. The start from the density gives the values with the coupling, since it ended 26 meV per Pu atom below the fresh start, which had a gap of 0.87 eV. These starts can't rule out a still lower state. Each run that read the density was on the DFT code, and its time includes a repeat of the run that saved it."]}}